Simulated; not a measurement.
{"formula": "Cs2TeO2F4", "space_group": "C2/m", "property": "effective masses", "method": {"name": "r²SCAN without spin–orbit coupling or phonons, as the bare bands' conductivity masses, averaged over each edge's carriers at 300 K", "program": "The DFT code and BoltzTraP2 26.3.1", "known_error": "We have no test on bands as narrow as its holes', whose masses depend strongly on the functional, and whose real carriers often hop as small polarons, while in our tests the electrons' masses of 12 semiconductors were 8% off HSE06's."}, "notes": ["A carrier's mass is the harmonic mean over directions.", "The distance to the next band is the least at one k-point, among the states within 0.1 eV of the edge.", "Values are capped at 50 mₑ. A heavier mass is only rough, and the interpolation's noise can make it far too light.", "The remaining notes are on the crystal's structure and ground state.", "The gap in r²SCAN is typically 20 to 30% too narrow, by our tests."], "values": {"electron_mass_mₑ": 0.94, "electron_masses_by_direction_mₑ": {"at 5° from the normal to the bc plane": 0.85, "along b": 0.97, "at 5° from c": 1.0}, "electron_density_of_states_mass_mₑ": 0.89, "effective_density_of_conduction_states_at_300_K_per_cm3": 2.1e+19, "conduction_bottom_at": "Γ", "distance_to_the_next_conduction_band_eV": 2.9, "hole_mass_mₑ": 6.6, "hole_masses_by_direction_mₑ": {"along b": 2.9, "at 18° from [101]": 9.8, "at 22° from [10−1]": "over 50"}, "hole_density_of_states_mass_mₑ": 9.6, "effective_density_of_valence_states_at_300_K_per_cm3": 7.5e+20, "valence_top_at": "Γ", "distance_to_the_next_valence_band_eV": 0.0}, "structure": {"cell": {"a": 10.972, "b": 6.29, "c": 5.059, "beta": 92.74}, "sites": [["Cs", "4i", 0.3234, 0, 0.6924], ["Te", "2a", 0, 0, 0], ["O", "4i", 0.1433, 0, 0.19], ["F", "8j", 0.0637, 0.2249, 0.7773]], "relaxed_in": "r²SCAN", "starting_structure": "a calculated one, made by putting other elements into a structure from the Materials Project or the Crystallography Open Database and relaxing it with the learned potential PET-OMat"}, "ground_state": {"method": "r²SCAN", "program": "dft", "energy_above_hull_meV_per_atom": 0, "magnetic_order": "none"}, "notes_on_the_results": {"notes": ["Holes, whose edge lies at Γ: 2.91 mₑ along b, 9.84 at 18° from [101] and 130 at 22° from [10−1], with a harmonic mean of 6.62. Their density-of-states mass, with all bands and valleys, is 9.63 mₑ. At the edge's own wavevector, the next band lies 0.14 eV lower. Among the states within 0.1 eV of the edge, that vertical distance falls to zero."]}, "run_times": {"this_property": ["r²SCAN single point with band energies, 2 runs (9 atoms, 50 k-points): 14 s (bands at 86 k-points) and 16 s (bands at 123 k-points) on 4 vCPUs (Intel Xeon).", "r²SCAN single point with band energies, 3 runs (9 atoms, 50 k-points): from 6 s (bands at 285 k-points) to 13 s (bands at 320 k-points) on 16 vCPUs, summing to 30 s.", "BoltzTraP2, band interpolation and Boltzmann transport (9 atoms, 4 bands, 466 irreducible k-points): 7 s on 4 vCPUs (AMD EPYC).", "Together these used 10 vCPU-minutes."]}}